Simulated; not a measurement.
{"formula": "Ba2ZnSb2", "space_group": "Cmc2_1", "property": "lattice thermal conductivity", "of": {"temperature_K": 300}, "method": {"name": "the phonons' Boltzmann equation with three-phonon, four-phonon and isotope scattering, and wave-like tunnelling between branches, on forces from r²SCAN+rVV10", "program": "The DFT code, phono3py 4.13 and FourPhonon 1.3, with our own scripts for the force constants", "known_error": "In our test of r²SCAN near 300 K on 7 crystals with such strongly damped phonons, it was typically a factor of 1.4 from the measured value, and mostly too low."}, "notes": ["The crystal is taken as perfectly ordered, and any mixing of its elements on one kind of site, as in a solid solution, would usually lower the conductivity, and greatly if their masses differ widely.", "The conductivity is a mean over directions, for the perfect lattice as it is at 0 K, whether or not that survives to this temperature.", "The force constants were fitted to the forces in 142 randomly displaced supercells, with Born charges found by perturbation theory with r²SCAN.", "The strongest bonds set the cubic forces' share, which says little of a loosely held atom.", "The carriers' medians are weighted by the heat that each mode carries, and that of the free path needn't be the product of the other two. These medians follow whichever modes still carry the heat, so more scattering can raise them.", "The carriers' speed along a direction is only its part that way, and the figures that name no direction are of the mean.", "Branches are counted from the lowest at each wavevector.", "The phonons' mesh has 810 wavevectors, and a listed mode's share of the heat is that of all its equivalent wavevectors together. The modes nearest Γ also stand for the longer waves that the mesh misses, so their shares, and those of the lowest frequencies, depend on the mesh.", "Tunnelling between branches is in the conductivity, and is left out of the shares of the heat and of the medians.", "An element's sites are numbered in the order in which the structure lists them.", "Wavevectors q are in the reciprocal axes of the conventional cell. After ≡ comes the shortest equivalent one.", "The values leave out spin–orbit coupling.", "The remaining notes are on the crystal's structure and ground state.", "Without spin–orbit coupling, a narrow gap in r²SCAN+rVV10 of a compound of Sb, Te, Hg or Tl can be too wide as well as too narrow.", "With spin–orbit coupling a gap in r²SCAN+rVV10 is usually too narrow, so it needn't be nearer the real one than the gap without."], "caution": "Some of these results are doubtful; see the notes after them.", "values": {"conductivity_W_per_m_K": 0.83, "conductivity_by_axis_W_per_m_K": {"a": 1.2, "b": 0.52, "c": 0.79}, "isotopically_pure_conductivity_W_per_m_K": 0.83, "conductivity_in_100_nm_grains_W_per_m_K": 0.67, "conductivity_by_axis_within_one_100_nm_grain_W_per_m_K": {"a": 0.93, "b": 0.44, "c": 0.65}, "frequency_below_which_heat_is_carried_in_100_nm_grains_cm-1": {"50%": 34, "90%": 93}, "percent_of_heat_by_the_lowest_three_branches_in_100_nm_grains": 72, "lattice_thermal_diffusivity_mm2_per_s": 0.73, "isochoric_heat_capacity_MJ_per_m3_K": 1.13, "heat_carriers": {"median_free_path_nm": 16, "median_speed_km_per_s": 1.6, "median_lifetime_ps": 8.8, "percent_of_heat_capacity_that_carries_half_the_heat": 0.86}, "heat_carriers_along_the_best_direction": {"median_speed_km_per_s": 1.5, "median_lifetime_ps": 8.9, "percent_of_heat_capacity_that_carries_half_the_heat": 0.49}, "heat_carriers_along_the_worst_direction": {"median_speed_km_per_s": 1.4, "median_lifetime_ps": 8.9, "percent_of_heat_capacity_that_carries_half_the_heat": 0.26}, "frequency_below_which_heat_is_carried_cm-1": {"50%": 30, "90%": 85}, "percent_of_heat_by_frequency_cm-1": {"0 to 20": 29, "20 to 40": 42, "40 to 60": 12, "60 to 80": 6, "80 to 100": 6, "100 to 120": 3, "over 120": 3}, "percent_of_heat_by_branch": {"1": 25, "2": 27, "3": 25, "4": 2, "5": 1, "6": 2, "7 to 30": 18}, "modes_that_carry_the_most_heat": [{"branch": 3, "at": "q = (1/15, 0, 0)", "equivalent_wavevectors": 2, "frequency_cm-1": 16, "speed_km_per_s": 3.5, "lifetime_ps": 46, "percent_of_heat": 3.7}, {"branch": 3, "at": "q = (1/15, 0, 1/9)", "equivalent_wavevectors": 4, "frequency_cm-1": 22, "speed_km_per_s": 3.4, "lifetime_ps": 22, "percent_of_heat": 3.0}, {"branch": 3, "at": "q = (1/15, 1/3, 1/9)", "equivalent_wavevectors": 8, "frequency_cm-1": 30, "speed_km_per_s": 3.2, "lifetime_ps": 10, "percent_of_heat": 2.6}, {"branch": 1, "at": "q = (1/15, 0, 0)", "equivalent_wavevectors": 2, "frequency_cm-1": 10, "speed_km_per_s": 2.1, "lifetime_ps": 76, "percent_of_heat": 2.3}, {"branch": 2, "at": "q = (0, 0, 1/9)", "equivalent_wavevectors": 2, "frequency_cm-1": 10, "speed_km_per_s": 2.1, "lifetime_ps": 72, "percent_of_heat": 2.0}, {"branch": 3, "at": "q = (0, 0, 1/9)", "equivalent_wavevectors": 2, "frequency_cm-1": 13, "speed_km_per_s": 2.8, "lifetime_ps": 37, "percent_of_heat": 1.8}, {"branch": 2, "at": "q = (1/15, 1/3, 0)", "equivalent_wavevectors": 4, "frequency_cm-1": 14, "speed_km_per_s": 1.8, "lifetime_ps": 37, "percent_of_heat": 1.8}, {"branch": 3, "at": "q = (1/15, 1/3, 0)", "equivalent_wavevectors": 4, "frequency_cm-1": 27, "speed_km_per_s": 3.4, "lifetime_ps": 8.8, "percent_of_heat": 1.4}], "heat_capacity_weighted_anharmonic_linewidth_percent_of_frequency": 4.6, "cubic_forces_at_classical_thermal_displacements_percent_of_harmonic": 20, "four_phonon_percent_of_heat_carrying_phonons_scattering": 9, "tunnelling_percent_of_conductivity": 17}, "structure": {"cell": {"a": 4.772, "b": 17.942, "c": 8.403}, "sites": [["Ba", "4a", 0, 0.0328, 0], ["Ba", "4a", 0, 0.2096, 0.3168], ["Zn", "4a", 0, 0.4134, 0.1423], ["Sb", "4a", 0, 0.1607, 0.7083], ["Sb", "4a", 0, 0.4373, 0.7944]], "relaxed_in": "r²SCAN+rVV10", "starting_structure": "a calculated one from the Alexandria database"}, "ground_state": {"method": "r²SCAN+rVV10", "program": "dft", "energy_above_hull_meV_per_atom": 61, "magnetic_order": "none"}, "notes_on_the_results": {"notes": ["The conductivity would be 9% higher without four-phonon scattering, and unchanged in the relaxation-time approximation.", "Our own correction for the longest sound waves, which phono3py's mesh samples poorly, gives 10% of the conductivity.", "The grains' walls are taken to scatter every phonon. The conductivity in grains includes 0.14 W/(m K) of tunnelling, which was calculated again with the walls' scattering added to the modes' widths. The values by axis within one grain include tunnelling.", "Tunnelling isn't calculated again for the mean values without four-phonon scattering and with one isotope of each element, but is held at 0.14 W/(m K).", "By the fitted force constants, the lowest optical mode at Γ is 49 cm⁻¹, moving the atoms mostly along a, with 55% of its kinetic energy on Ba (55% on Ba2) and 37% on Sb (34% on Sb1); and the lowest mode of the waves that double the cell, at the zone-boundary point q = (1, 0, 0) ≡ (0, 1, 0), is 23 cm⁻¹, moving the atoms mostly along c, with 45% of its kinetic energy on Sb (32% on Sb2 and 13% on Sb1), 39% on Ba (31% on Ba1) and 16% on Zn. Under 40 cm⁻¹ the fit can be off by tens of cm⁻¹, and can hide a weak instability. A mode can be low because its atoms are heavy, so these shares needn't show which atom is held most loosely.", "At 300 K its phonons are strongly damped. Heat then also shifts their frequencies, which is left out, and can change the value by a third or more.", "A separate calculation of its harmonic spectrum, by frozen waves, found no imaginary mode at its own wavevectors.", "The remaining notes are on the crystal's structure and ground state.", "The crystal lies 61 meV per atom above another structure of this formula, a measured one (COD 4315626) in space group Ibam."]}, "run_times": {"this_property": ["Drawing of randomly displaced supercells: 1 s on 4 vCPUs (Intel Xeon).", "r²SCAN+rVV10 single point, 146 runs: from 6 s (30 atoms, 2×2×2 k-mesh) to 39 s (50 atoms, 2×2×2 k-mesh) on 16 vCPUs, summing to 33 min.", "r²SCAN DFPT permittivity and Born charges with their ground state (10 atoms, 144 k-points, further k-points of its own for the field's response): 72 s on 16 vCPUs (AMD EPYC).", "phono3py and FourPhonon, phonon Boltzmann transport with three-phonon scattering and randomly sampled four-phonon processes, after a fit of force constants to given forces (10 atoms, 810 three-phonon q-points): 6.2 min on 16 vCPUs (AMD EPYC).", "Together these used 11 vCPU-hours."]}}